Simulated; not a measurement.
{"formula": "Fr2AgBr5", "space_group": "I4mm", "property": "spin–orbit splittings at the band edges", "method": {"name": "r²SCAN with spin–orbit coupling", "program": "dft", "known_error": "In our tests on 11 semiconductors with no atom heavier than tellurium, r²SCAN's split-off energies were typically 5% under the measured ones (in Carrier and Wei, arXiv:cond-mat/0403409), while its gaps are usually too narrow, and its spin splittings have had only one test against measurement (Sakano et al., arXiv:1205.3005)."}, "notes": ["The bands, and so the gap, were made self-consistent with spin–orbit coupling, with no atom moved.", "Coordinates of k are in the reciprocal axes of the conventional cell.", "The remaining notes are on the crystal's structure and ground state.", "Nearly all the compounds of Fr from which the hull is built are copies of like elements' compounds, so a missing competing phase is likelier than usual.", "With spin–orbit coupling a gap in r²SCAN+rVV10 is usually too narrow, so it needn't be nearer the real one than the gap without."], "caution": "Some of these results are doubtful; see the notes after them.", "values": {"r²SCAN_gap_without_the_coupling_eV": 0.58, "r²SCAN_gap_with_the_coupling_eV": 0.47, "valence_top_at": "near k = (0.07, 0.01, 0)", "conduction_bottom_at": "near k = (0.49, 0.43, 0.5)", "valence_spin_splitting_meV": 26, "valence_spin_splitting_coefficient_α_eV_Å": 0.23, "conduction_spin_splitting_meV": 25}, "structure": {"cell": {"a": 7.694, "c": 10.308}, "sites": [["Fr", "4b", 0, 0.5, 0], ["Ag", "2a", 0, 0, 0.2248], ["Br", "2a", 0, 0, 0.9365], ["Br", "8c", 0.2299, 0.2299, 0.2525]], "relaxed_in": "r²SCAN+rVV10", "starting_structure": "a guess, made by putting other elements into another crystal's structure, with its cell estimated from like compounds, by learned potentials and a fit to DFT's volumes"}, "ground_state": {"method": "r²SCAN+rVV10", "program": "dft", "energy_above_hull_meV_per_atom": 65, "magnetic_order": "none"}, "notes_on_the_results": {"notes": ["r²SCAN's gap with the coupling, 0.47 eV, is well under HSE06's with spin–orbit coupling, 0.81, which can make the spin splittings many times too large.", "Without the coupling, the valence edge at Γ has three levels within 164 meV. With it, the second pair of levels there lies 111 meV lower than the first, and the third 489 meV lower. The closest fit to one threefold level has a split-off energy of 415 meV. That doesn't count as a value, since without the coupling another level lies 395 meV lower, and the coupling here may be strong enough to mingle the two.", "Without the coupling, the conduction edge isn't a threefold level that lies clear of the other bands, so it gets no split-off energy.", "Spins at the valence edge: the band's two branches lie 26 meV apart. The edge lies 0.060 Å⁻¹ from Γ, where time reversal makes them meet, and 6.8 meV higher than the band there. Near Γ they part by 2αk, with a linear coefficient α of 0.23 eV Å across [0 0 1] and next to nothing along it. The spins circle round the point at right angles to k, in Rashba's pattern. Their component along any one axis makes up at most 50% of their squared length, with each direction of k weighted by its splitting squared. Rashba's pattern makes up 100% of the spins' squared length, with the same weights.", "Spins at the conduction edge: the band's two branches lie 25 meV apart. The edge is a valley away from the k-points at which time reversal makes them meet, so it has no linear coefficient. Of such points the band comes nearest to the edge at the zone-boundary point k = (0.5, 0.5, 0), 24 meV higher, near which its branches part by 2αk, with α of 0.24 eV Å along [1 −1 0], 0.15 along [1 1 0], and next to nothing at right angles to both.", "The remaining notes are on the crystal's structure and ground state.", "At its size, the gap in r²SCAN+rVV10 is typically 20 to 40% too narrow, by our tests, and can be under half the real one."]}, "run_times": {"this_property": ["r²SCAN single point, 2 runs (8 atoms): 6 s (3×3×3 k-mesh) and 14 s (5×5×5 k-mesh) on 4 vCPUs (AMD EPYC).", "r²SCAN single point with band energies, 2 runs (8 atoms, 75 k-points): 16 s (bands at 17 k-points) and 28 s (bands at 60 k-points) on 4 vCPUs (AMD EPYC).", "r²SCAN+SOC single point with band energies (8 atoms, 75 k-points, with a search for the band edges over many further k-points): 2.2 min on 16 vCPUs (Intel Xeon).", "Together these used 39 vCPU-minutes."]}}